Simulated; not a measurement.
{"material": "amorphous Nb₅₈Ti₄₂ oxide", "family": "optical oxide films and glasses", "design": {"base": "Nb", "second": "Ti", "second_percent": 42, "third": null, "third_percent": 0, "fourth": null, "fourth_percent": 0}, "nominal_atomic_percent": {"Nb": 17.63, "O": 69.6, "Ti": 12.77}, "method": "One cell of this glass, which learned potentials quenched from the melt and DFT then relaxed. One cell's values scatter about the glass's. Springs kept the hot anions from pairing. So fast a quench leaves more disorder than a real glass has, and the composition may really crystallise or unmix. VASP then calculated the cells in r²SCAN+rVV10 at one k-point, without spin. A cell counts as relaxed if no force is over 0.15 eV/Å. A learned potential proposes how the ions follow a strain or a field, and directions in which it slides are pinned. That can leave one cell's modulus a fifth too high. The moduli are Voigt's averages, an upper bound. Neighbours are counted within 1.32 times the cation's usual distance to its three nearest anions, and their means are over the cations. The mean bond length averages each kind of bond's median. The formation energy is from the elements' crystals and molecules, whose runs had their own cutoff and k-meshes, with no correction. The electrons' responses are plain r²SCAN's. The spectrum is of independent electrons on a finer mesh, with the empty bands raised by HSE06's shift. Tauc's line is fitted where α is 30,000 to 200,000 per cm, and no gap is given where it ends well below the cells' lowest transitions. The index is at 633 nm, from ε∞ in a finite field, with that spectrum's dispersion.", "check_against_measurements": {"summary": "Against measurements on dense films and bulk glasses of oxides and oxynitrides, this method's mean error, and its root-mean-square error in a change, were: density 1% low and 5% (45 cases); Young's modulus 18% low and 21% (29 cases); index 1% high and 3% (34 cases); dielectric constant κ 3% low and 37% (76 cases); Tauc gap 13% low and 23% (31 cases, and 1 with no value). Over amorphous materials of all sorts, they were 1% high and 2% for 50 bond lengths, and 1% high and 13% for 53 coordination numbers. No formation energy or thermal conductivity was compared.", "properties": {"density": {"bar": "met", "least_change_taken_as_resolved": "12%"}, "Young's modulus": {"bar": "missed, with an error in a change of 21% (23% among films), against a bar of 11% and 64% for predicting no change", "least_change_taken_as_resolved": "26%"}, "refractive index": {"bar": "missed, with an error in a change of 4.1% among films, against a bar of 3.5% and 19% for predicting no change", "least_change_taken_as_resolved": "7%"}, "dielectric constant κ": {"bar": "missed, with an error in a change of 37% (45% among films), against a bar of 15% and 90% for predicting no change", "least_change_taken_as_resolved": "57%"}, "Tauc gap": {"bar": "missed, with an error in a change of 23%, against a bar of 9% and 39% for predicting no change", "least_change_taken_as_resolved": "26%"}, "mean bond length": {"bar": "missed, with an error in a change of 2.7% among films, against a bar of 2% and 22% for predicting no change", "least_change_taken_as_resolved": "4%"}, "mean coordination number": {"bar": "missed, with an error in a change of 13% (15% among films), against a bar of 10% and 69% for predicting no change", "least_change_taken_as_resolved": "17%"}}}, "atoms_in_the_cell": {"Nb": 18, "O": 71, "Ti": 13}, "density_g_per_cm3": 3.993, "youngs_modulus_gpa": 76.583, "mean_coordination": 5.387, "mean_bond_length_angstrom": 1.929, "formation_energy_ev_per_atom": -3.005, "bulk_modulus_gpa": 56.942, "shear_modulus_gpa": 30.013, "failures": [], "structure_from_the_learned_potential": {"cubic_cell_side_angstrom": 11.272, "positions_angstrom": {"Nb": [[9.805, 1.874, 1.071], [4.279, 1.063, 0.174], [7.279, 5.117, 6.402], [3.712, 5.254, 6.129], [7.316, 7.107, 2.226], [4.695, 8.754, 2.323], [10.382, 1.117, 5.766], [2.422, 9.855, 5.121], [6.552, 2.059, 2.773], [7.964, 5.72, 9.944], [0.13, 2.288, 9.604], [5.595, 10.913, 5.169], [1.523, 5.019, 3.861], [6.053, 8.833, 10.016], [0.562, 10.12, 8.017], [11.13, 7.628, 10.0], [2.143, 9.991, 0.185], [1.932, 6.138, 0.699]], "O": [[8.158, 8.776, 2.221], [1.812, 3.192, 9.326], [5.724, 0.463, 6.839], [4.278, 9.408, 5.57], [9.774, 3.693, 2.077], [10.706, 10.617, 6.67], [1.86, 5.449, 5.682], [8.23, 6.612, 0.509], [11.091, 6.067, 0.715], [6.702, 9.493, 5.623], [3.419, 5.143, 10.898], [3.996, 9.779, 0.676], [6.712, 0.937, 4.22], [4.622, 7.588, 10.151], [9.147, 1.362, 7.109], [11.002, 4.877, 4.034], [5.173, 0.096, 9.94], [11.052, 8.404, 8.235], [7.323, 7.636, 9.584], [4.455, 2.74, 10.844], [6.18, 5.318, 10.341], [0.012, 1.508, 2.381], [9.756, 0.115, 4.292], [8.04, 4.805, 8.241], [3.78, 4.914, 7.989], [7.274, 3.735, 3.508], [7.174, 1.985, 9.062], [0.425, 0.588, 8.879], [1.447, 8.111, 0.856], [9.773, 1.464, 10.558], [9.8, 6.502, 9.512], [7.97, 1.972, 1.507], [3.597, 6.914, 1.398], [10.804, 9.088, 2.996], [9.65, 11.177, 1.491], [2.995, 9.102, 3.147], [0.857, 1.789, 6.129], [5.644, 4.936, 5.364], [10.078, 8.804, 11.105], [1.795, 2.999, 3.749], [3.656, 5.24, 3.919], [1.824, 4.466, 1.758], [3.645, 0.467, 4.915], [4.334, 2.391, 8.386], [5.913, 5.494, 1.791], [1.382, 6.62, 2.802], [8.7, 5.93, 2.827], [5.628, 9.186, 8.196], [2.54, 0.37, 10.696], [1.201, 10.442, 1.689], [1.249, 9.42, 9.882], [2.891, 1.621, 1.565], [3.433, 3.176, 5.872], [10.238, 3.219, 8.588], [1.176, 11.107, 4.305], [4.916, 3.064, 2.903], [4.217, 7.007, 6.352], [7.387, 9.962, 10.989], [2.127, 10.088, 7.03], [8.877, 4.371, 10.931], [9.673, 2.694, 4.799], [7.302, 3.184, 6.595], [1.415, 6.534, 10.133], [1.377, 8.425, 4.806], [8.704, 5.339, 5.344], [5.959, 7.97, 0.881], [5.437, 10.126, 3.175], [5.845, 7.492, 3.4], [6.795, 6.905, 6.875], [5.581, 0.936, 1.498], [0.335, 2.76, 0.265]], "Ti": [[5.618, 1.191, 8.516], [2.474, 1.936, 5.164], [5.343, 4.733, 3.385], [10.983, 10.93, 3.038], [4.881, 6.225, 0.112], [9.545, 5.326, 1.137], [8.809, 9.679, 0.76], [9.229, 4.149, 3.913], [1.181, 8.456, 2.766], [1.5, 2.586, 1.846], [8.365, 2.778, 8.007], [5.618, 8.292, 6.606], [3.517, 3.737, 9.38]]}}, "structure_relaxed_by_dft": {"cubic_cell_side_angstrom": 11.257, "positions_angstrom": {"Nb": [[9.743, 1.911, 1.037], [4.323, 1.008, 0.151], [7.26, 5.108, 6.406], [3.713, 5.223, 6.136], [7.324, 7.114, 2.241], [4.673, 8.714, 2.336], [10.299, 1.143, 5.747], [2.445, 9.85, 5.125], [6.512, 2.051, 2.764], [7.937, 5.842, 9.878], [0.118, 2.319, 9.55], [5.619, 10.879, 5.177], [1.536, 4.902, 3.896], [5.962, 8.93, 10.089], [0.552, 10.125, 7.996], [11.13, 7.651, 10.003], [2.139, 9.971, 0.175], [1.955, 6.14, 0.705]], "O": [[8.162, 8.77, 2.3], [1.823, 3.217, 9.351], [5.758, 0.434, 6.858], [4.277, 9.362, 5.565], [9.722, 3.719, 2.031], [10.697, 10.635, 6.652], [1.844, 5.377, 5.71], [8.207, 6.653, 0.507], [11.09, 6.124, 0.666], [6.694, 9.44, 5.664], [3.437, 5.101, 10.924], [4.035, 9.77, 0.718], [6.704, 0.934, 4.223], [4.601, 7.611, 10.198], [9.067, 1.34, 7.116], [10.993, 4.766, 4.053], [5.311, 11.207, 9.954], [11.013, 8.428, 8.222], [7.256, 7.713, 9.616], [4.616, 2.673, 10.766], [6.162, 5.345, 10.273], [11.21, 1.602, 2.41], [9.811, 0.097, 4.261], [8.038, 4.81, 8.234], [3.905, 4.801, 7.982], [7.223, 3.757, 3.498], [7.102, 2.03, 9.072], [0.422, 0.601, 8.89], [1.513, 8.15, 0.949], [9.689, 1.577, 10.486], [9.781, 6.552, 9.468], [7.908, 2.017, 1.488], [3.606, 6.882, 1.44], [10.851, 9.131, 2.831], [9.618, 11.225, 1.478], [2.944, 9.076, 3.137], [0.808, 1.792, 6.062], [5.617, 4.936, 5.357], [10.105, 8.789, 11.135], [1.856, 2.932, 3.7], [3.631, 5.215, 3.93], [1.787, 4.435, 1.726], [3.671, 0.426, 4.938], [4.195, 2.202, 8.372], [5.92, 5.477, 1.756], [1.342, 6.516, 2.836], [8.722, 5.936, 2.803], [5.549, 9.153, 8.219], [2.716, 0.272, 10.537], [1.131, 10.717, 1.459], [1.216, 9.409, 9.872], [2.903, 1.649, 1.415], [3.425, 3.131, 5.856], [10.247, 3.249, 8.488], [1.259, 11.095, 4.204], [4.881, 3.067, 2.887], [4.157, 6.979, 6.385], [7.404, 9.936, 11.084], [2.14, 10.118, 7.011], [8.867, 4.451, 10.865], [9.551, 2.675, 4.775], [7.268, 3.19, 6.608], [1.48, 6.589, 10.146], [1.336, 8.42, 4.854], [8.661, 5.359, 5.316], [5.963, 7.978, 0.92], [5.424, 10.07, 3.218], [5.83, 7.422, 3.418], [6.734, 6.858, 6.969], [5.55, 0.87, 1.561], [0.318, 2.738, 0.241]], "Ti": [[5.602, 1.135, 8.533], [2.471, 1.887, 5.16], [5.338, 4.734, 3.364], [11.046, 10.98, 2.971], [4.904, 6.185, 0.119], [9.535, 5.355, 1.079], [8.832, 9.662, 0.832], [9.179, 4.166, 3.884], [1.175, 8.314, 2.897], [1.485, 2.574, 1.779], [8.335, 2.78, 8.027], [5.589, 8.258, 6.656], [3.563, 3.652, 9.367]]}}, "run_times": ["melt and quench on the learned potential PET-MAD-S 1.6 (with VASP's single points, to correct its pressure), 6 runs (102 atoms): 5,474 to 12,684 s each on 4 vCPUs (AMD EPYC).", "r²SCAN+rVV10 relaxation in VASP, 6 runs (102 atoms): 423 to 2,727 s each on 16 vCPUs (AMD EPYC, Intel Xeon).", "r²SCAN response to a field in VASP, 4 runs (102 atoms): 2,527 to 4,565 s each on 16 vCPUs (AMD EPYC).", "r²SCAN+rVV10 force constants in VASP, 4 runs (102 atoms): 610 to 1,502 s each on 16 vCPUs (AMD EPYC, Intel Xeon).", "r²SCAN+rVV10 elastic constants in VASP, 6 runs (102 atoms): 1,098 to 2,103 s each on 16 vCPUs (AMD EPYC, Intel Xeon).", "HSE06 levels in VASP, 4 runs (102 atoms): 354 to 426 s each on 16 vCPUs (AMD EPYC).", "r²SCAN optical spectrum in VASP, 4 runs (102 atoms): 612 to 1,325 s each on 16 vCPUs (AMD EPYC, Intel Xeon)."]}